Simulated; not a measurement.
{"formula": "Ag2InCl5", "space_group": "Cm", "property": "band gap", "method": {"name": "HSE06, without phonons or spin–orbit coupling, but for the values that name the coupling", "program": "dft", "known_error": "In our tests on 80 compounds of Cu or Ag, HSE06 missed the measured gap by 0.35 eV on average, and was usually too narrow."}, "caution": "The crystal's structure or ground state is in some doubt; see the notes after the results.", "structure": {"cell": {"a": 10.445, "b": 8.67, "c": 5.688, "beta": 127.05}, "sites": [["Ag", "4b", 0, 0.2206, 0], ["In", "2a", 0.1985, 0, 0.7912], ["Cl", "2a", 0.2065, 0, 0.362], ["Cl", "2a", 0.4952, 0, 1.1638], ["Cl", "2a", 0.9115, 0, 0.5747], ["Cl", "4b", 0.2028, 0.2828, 0.8509]], "relaxed_in": "r²SCAN+rVV10", "starting_structure": "a calculated one from the Alexandria database"}, "values": {"band_gap_eV": 2.87, "gap_type": "direct", "valence_top_at": "Γ", "conduction_bottom_at": "Γ", "least_direct_gap_eV": 2.87, "band_gap_with_spin_orbit_eV": 2.85}, "ground_state": {"method": "r²SCAN+rVV10", "program": "dft", "energy_above_hull_meV_per_atom": 85, "band_gap_eV": 1.91, "magnetic_order": "none"}, "notes_on_the_results": {"notes": ["The gap with spin–orbit coupling is HSE06's, less the 0.02 eV that the coupling takes from the gap in r²SCAN on this structure.", "The remaining notes are on the crystal's structure and ground state.", "The crystal's relaxation moved far from the starting structure."]}, "run_times": {"this_property": ["HSE06 single point with band energies (8 atoms, 45 k-points, bands at 4 k-points): 8 s on 16 vCPUs (AMD EPYC).", "r²SCAN single point, 2 runs (8 atoms): 8 s (45 k-points) and 23 s (180 k-points) on 4 vCPUs (Intel Xeon).", "r²SCAN single point with band energies, 2 runs (8 atoms, 45 k-points): 11 s (bands at 5 k-points) and 20 s (bands at 105 k-points) on 4 vCPUs (Intel Xeon).", "r²SCAN+SOC single point with band energies (8 atoms, 45 k-points, with a search for the band edges over many further k-points): 18 s on 16 vCPUs (Intel Xeon).", "Together these used 11 vCPU-minutes.", "Of these, the runs added for a study of the band edges with spin–orbit coupling (methods run: r²SCAN, r²SCAN+SOC) used 8.9 vCPU-minutes.", "A calculation may also rest on runs that weren't added for it."]}}